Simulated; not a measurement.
{"formula": "BaMg2Sb2", "space_group": "P-3m1", "property": "core-level shift in X-ray photoemission", "of": {"line": "Sb 3d", "reference": "antimony, in space group 166"}, "method": {"name": "r²SCAN without spin–orbit coupling, with a core electron taken out of one atom in a supercell of 45 atoms, and the valence electrons relaxed (ΔSCF). Our own script subtracts the reference crystal's result", "program": "VASP 6.6.1, with our DFT code and pydefect 0.10.1 for a charged supercell's images", "known_error": "In our tests on 31 lines of mostly covalent crystals with a gap and no oxygen or halogen, it missed the measured shifts by 0.3 eV on average, usually too high, and by about 0.9 in diamond, AlN and ZnS, while in ionic oxides most shifts were about 1 eV too high."}, "notes": ["The hole leaves the supercell charged. The screening part includes a correction of +0.21 eV for its periodic images, with the electrons' permittivity of 8.7 to 8.9 that our DFT code gives in r²SCAN.", "Counted from the valence band's top, as the known error's measurements of such crystals are too, a shift tells as much of that top as of the atom's charge. Counted from the Fermi level, as most spectra are, the line would lie higher by up to that top's real distance from the conduction band. The top is r²SCAN's, whose error differs between kinds of state, so a small shift between two crystals with unlike tops may be the functional's.", "If the valence band's top is mainly of the p states of Sb, spin–orbit coupling would raise it, and the shift with it, by tenths of an eV.", "A positive shift is a higher binding energy than the reference's. The initial-state part is from the level's depth in the ground state, and the screening part is positive where the hole is screened less well than in the reference. Satellites, vibrations and surfaces are left out.", "The level's depth is from the crystal's own cell, and the screening part from two runs of the supercell with the same settings, with the hole and without. There the hole's atom is a species of its own, and the others may have softer PAW files.", "The reference was calculated at its measured structure.", "The remaining notes are on the crystal's structure and ground state.", "Without spin–orbit coupling, a narrow gap in r²SCAN+rVV10 of a compound of Sb, Te, Hg or Tl can be too wide as well as too narrow.", "With spin–orbit coupling a gap in r²SCAN+rVV10 is usually too narrow, so it needn't be nearer the real one than the gap without."], "caution": "The crystal's structure or ground state is in some doubt; see the notes after the results.", "values": {"binding_energy_from_the_valence_band_top_eV": 526.8, "binding_energy_shift_eV": -1.4, "initial_state_part_eV": -2.0, "screening_part_eV": 0.6, "counted_from": "the valence band's top", "reference_counted_from": "the Fermi level"}, "structure": {"cell": {"a": 4.773, "c": 8.145}, "sites": [["Ba", "1a", 0, 0, 0], ["Mg", "2d", "1/3", "2/3", 0.3764], ["Sb", "2d", "1/3", "2/3", 0.7316]], "relaxed_in": "r²SCAN+rVV10", "starting_structure": "a measured one from the Crystallography Open Database"}, "ground_state": {"method": "r²SCAN+rVV10", "program": "our DFT code", "energy_above_hull_meV_per_atom": 0, "magnetic_order": "none"}, "notes_on_the_results": {"notes": ["The remaining notes are on the crystal's structure and ground state.", "Learned potentials relaxed some other structures of this formula and put them higher, and DFT didn't calculate them, so one may still be lower."]}, "run_times": {"this_property": ["Our DFT code, r²SCAN DFPT permittivity and Born charges with their ground state (5 atoms, 243 k-points, 1,125-point k-mesh for the density and further k-points of its own for the field's response): 19 s on 16 vCPUs (AMD EPYC).", "pydefect, image-charge correction: 1 s on 4 vCPUs (Intel Xeon).", "Its runs, timed or not, include those on its reference."]}}